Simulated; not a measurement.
{"series": "Exchange of X in TiX4 with HF, in the gas", "what_changes": "the ligand X", "about": "These values are gathered from the members' own records, and the series may have further members that aren't given here. A pair of members is compared in the methods that have both. The methods disagree on it if two put it in opposite orders, each by more than any stated margin, and it's otherwise too close to tell if one is within that margin. Signs are counted likewise. A percentage is null where the mean size is within the margin. Agreement between methods doesn't show that they're right.", "quantities": [{"quantity": "the reaction's enthalpy at 298 K, in kJ/mol", "methods_and_checks": ["Single points, in Gaussian bases, on PBE0-D3(BJ) structures, with shared vibrational and spin–orbit terms. CCSD(T) is in a triple-zeta basis, with MP2's correction to quadruple zeta. A member may never have been made. The check that follows covers only the members that are marked as within it. On 30 measured exchange enthalpies (nearly all the mean, per ligand, of replacing all of a centre's halides, methyls or hydrides with HF or water), ωB97M-V is off by a mean of 5 kJ/mol (11%), and passes the marks that were set beforehand."], "members": [{"member": "TiH4 (X = H)", "ωB97M-V": -233.6, "PBE0-D3(BJ)": -232.2, "r²SCAN-D4": -251.4, "ωB97M(2)": -244.0, "CCSD(T)": -236.0}, {"member": "TiMe4 (X = Me)", "ωB97M-V": -230.6, "PBE0-D3(BJ)": -225.6, "r²SCAN-D4": -237.4, "ωB97M(2)": -234.9, "CCSD(T)": -226.9}, {"member": "TiEt4 (X = Et)", "ωB97M-V": -236.9, "PBE0-D3(BJ)": -230.9, "r²SCAN-D4": -242.7, "ωB97M(2)": -239.5, "CCSD(T)": -230.6}, {"member": "TiCl4 (X = Cl)", "ωB97M-V": -28.1, "PBE0-D3(BJ)": -19.5, "r²SCAN-D4": -26.6, "ωB97M(2)": -20.9, "CCSD(T)": -16.4}, {"member": "TiBr4 (X = Br)", "ωB97M-V": -28.4, "PBE0-D3(BJ)": -16.0, "r²SCAN-D4": -25.3, "ωB97M(2)": -9.9, "CCSD(T)": -10.0}, {"member": "TiI4 (X = I)", "note": "ωB97M-V's reaction energy is 25 kJ/mol below CCSD(T)'s -6 (both electronic), so the main value is unsure.", "ωB97M-V": -39.7, "PBE0-D3(BJ)": -22.1, "r²SCAN-D4": -34.9, "ωB97M(2)": -7.8, "CCSD(T)": -14.3}, {"member": "Ti(NMe2)4 (X = NMe2, dimethylamido)", "ωB97M-V": -113.5, "PBE0-D3(BJ)": -108.1, "r²SCAN-D4": -117.7, "ωB97M(2)": -109.9, "CCSD(T)": -99.1}, {"member": "Ti(NEtMe)4 (X = NEtMe, ethylmethylamido)", "ωB97M-V": -117.6, "PBE0-D3(BJ)": -112.0, "r²SCAN-D4": -123.2, "ωB97M(2)": -114.0}, {"member": "Ti(NEt2)4 (X = NEt2, diethylamido)", "ωB97M-V": -125.8, "PBE0-D3(BJ)": -122.4, "r²SCAN-D4": -135.3, "ωB97M(2)": -123.9}, {"member": "Ti(OMe)4 (X = OMe, methoxo)", "ωB97M-V": -49.2, "PBE0-D3(BJ)": -46.1, "r²SCAN-D4": -49.4, "ωB97M(2)": -46.3, "CCSD(T)": -39.6}, {"member": "Ti(OEt)4 (X = OEt, ethoxo)", "ωB97M-V": -48.5, "PBE0-D3(BJ)": -45.3, "r²SCAN-D4": -49.0, "ωB97M(2)": -44.8, "CCSD(T)": -37.5}, {"member": "Ti(OiPr)4 (X = OiPr, isopropoxo)", "ωB97M-V": -43.9, "PBE0-D3(BJ)": -41.5, "r²SCAN-D4": -46.1, "ωB97M(2)": -40.4}, {"member": "Ti(OtBu)4 (X = OtBu, tert-butoxo)", "ωB97M-V": -41.1, "PBE0-D3(BJ)": -39.3, "r²SCAN-D4": -44.5, "ωB97M(2)": -37.3}], "agreement": {"margin": 4.0, "all methods": {"on_each_member's_sign": {"agree": 13, "disagree": 0}, "on_each_pair's_order": {"agree": 66, "disagree": 1, "too_close_to_tell": 11}}, "PBE0-D3(BJ) against ωB97M-V": {"on_each_member's_sign": {"agree": 13, "disagree": 0}, "on_each_pair's_order": {"agree": 69, "disagree": 0, "too_close_to_tell": 9}, "mean_difference": 5.84, "mean_absolute_difference_as_percent_of_the_mean_size": 5.7, "mean_absolute_difference_in_changes_between_members_as_percent_of_their_mean_size": 5.4}, "r²SCAN-D4 against ωB97M-V": {"on_each_member's_sign": {"agree": 13, "disagree": 0}, "on_each_pair's_order": {"agree": 70, "disagree": 0, "too_close_to_tell": 8}, "mean_difference": -3.58, "mean_absolute_difference_as_percent_of_the_mean_size": 4.9, "mean_absolute_difference_in_changes_between_members_as_percent_of_their_mean_size": 7.4}, "ωB97M(2) against ωB97M-V": {"on_each_member's_sign": {"agree": 13, "disagree": 0}, "on_each_pair's_order": {"agree": 70, "disagree": 1, "too_close_to_tell": 7}, "mean_difference": 4.87, "mean_absolute_difference_as_percent_of_the_mean_size": 7.3, "mean_absolute_difference_in_changes_between_members_as_percent_of_their_mean_size": 11.8}, "CCSD(T) against ωB97M-V": {"on_each_member's_sign": {"agree": 9, "disagree": 0}, "on_each_pair's_order": {"agree": 30, "disagree": 0, "too_close_to_tell": 6}, "mean_difference": 10.9, "mean_absolute_difference_as_percent_of_the_mean_size": 10.2, "mean_absolute_difference_in_changes_between_members_as_percent_of_their_mean_size": 9.1}}}, {"quantity": "the saddle point's enthalpy over the separate reactants at 298 K, in kJ/mol", "methods_and_checks": ["Single points, in Gaussian bases, on PBE0-D3(BJ) structures, with shared vibrational and spin–orbit terms. CCSD(T) is in a triple-zeta basis, with MP2's correction to quadruple zeta. A member may never have been made. The check that follows covers only the members that are marked as within it. A check on 9 measured activation energies (of β-hydride elimination from alkyls of B, Al and Ga, and of the decay of SiH4, Si2H6 and GeH4) missed its marks, as only 5 gave a saddle in PBE0. With ωB97M-V added for such saddles, 9 of the same cases give one, and ωB97M-V is off by a mean of 10 kJ/mol (6.3%), and most on Si2H6, whose saddle lies under its products. Its changes between like molecules are 83% off, and too few are clear for a verdict. Any complex of the two reactants isn't calculated here. Where a Lewis acid meets a base such as NH3 or H2O, the barrier from their complex can be higher by 100 kJ/mol or more."], "members": [{"member": "TiMe4 (X = Me)", "note": "The saddle lies below the separate reactants, which first bind to each other.", "ωB97M-V": -8.6, "PBE0-D3(BJ)": -10.8, "r²SCAN-D4": -18.4, "ωB97M(2)": -8.8, "CCSD(T)": -7.1}, {"member": "TiEt4 (X = Et)", "note": "PBE0-D3(BJ) gave no saddle here that could be followed down to both sides, so for this barrier the structures and vibrations of the saddle and the reactants are ωB97M-V's. The saddle lies below the separate reactants, which first bind to each other.", "ωB97M-V": -13.1, "PBE0-D3(BJ)": -14.4, "r²SCAN-D4": -21.3, "ωB97M(2)": -13.2, "CCSD(T)": -11.2}, {"member": "TiCl4 (X = Cl)", "ωB97M-V": 32.4, "PBE0-D3(BJ)": 28.7, "r²SCAN-D4": 16.7, "ωB97M(2)": 36.3, "CCSD(T)": 39.3}, {"member": "TiBr4 (X = Br)", "ωB97M-V": 34.8, "PBE0-D3(BJ)": 31.4, "r²SCAN-D4": 19.9, "ωB97M(2)": 44.2, "CCSD(T)": 43.7}, {"member": "TiI4 (X = I)", "note": "ωB97M-V's reaction energy is 25 kJ/mol below CCSD(T)'s -6 (both electronic), so the main value is unsure.", "ωB97M-V": 34.0, "PBE0-D3(BJ)": 30.9, "r²SCAN-D4": 19.9, "ωB97M(2)": 50.3, "CCSD(T)": 46.0}, {"member": "Ti(NMe2)4 (X = NMe2, dimethylamido)", "note": "The saddle lies below the separate reactants, which first bind to each other.", "ωB97M-V": -38.9, "PBE0-D3(BJ)": -43.6, "r²SCAN-D4": -51.8, "ωB97M(2)": -40.3, "CCSD(T)": -36.3}, {"member": "Ti(NEtMe)4 (X = NEtMe, ethylmethylamido)", "note": "The saddle lies below the separate reactants, which first bind to each other.", "ωB97M-V": -39.8, "PBE0-D3(BJ)": -43.4, "r²SCAN-D4": -52.3, "ωB97M(2)": -40.9}, {"member": "Ti(NEt2)4 (X = NEt2, diethylamido)", "note": "The saddle lies below the separate reactants, which first bind to each other.", "ωB97M-V": -42.3, "PBE0-D3(BJ)": -44.4, "r²SCAN-D4": -55.3, "ωB97M(2)": -43.9}, {"member": "Ti(OMe)4 (X = OMe, methoxo)", "note": "The saddle lies below the separate reactants, which first bind to each other.", "ωB97M-V": -29.4, "PBE0-D3(BJ)": -29.4, "r²SCAN-D4": -42.0, "ωB97M(2)": -28.8, "CCSD(T)": -27.6}, {"member": "Ti(OEt)4 (X = OEt, ethoxo)", "note": "The saddle lies below the separate reactants, which first bind to each other.", "ωB97M-V": -30.7, "PBE0-D3(BJ)": -30.0, "r²SCAN-D4": -42.7, "ωB97M(2)": -30.2, "CCSD(T)": -27.4}, {"member": "Ti(OiPr)4 (X = OiPr, isopropoxo)", "note": "The saddle lies below the separate reactants, which first bind to each other.", "ωB97M-V": -26.1, "PBE0-D3(BJ)": -24.9, "r²SCAN-D4": -37.3, "ωB97M(2)": -25.5}, {"member": "Ti(OtBu)4 (X = OtBu, tert-butoxo)", "note": "The saddle lies below the separate reactants, which first bind to each other.", "ωB97M-V": -24.7, "PBE0-D3(BJ)": -23.6, "r²SCAN-D4": -35.1, "ωB97M(2)": -22.8}], "agreement": {"margin": 4.0, "all methods": {"on_each_member's_sign": {"agree": 12, "disagree": 0}, "on_each_pair's_order": {"agree": 56, "disagree": 0, "too_close_to_tell": 10}}, "PBE0-D3(BJ) against ωB97M-V": {"on_each_member's_sign": {"agree": 12, "disagree": 0}, "on_each_pair's_order": {"agree": 56, "disagree": 0, "too_close_to_tell": 10}, "mean_difference": -1.76, "mean_absolute_difference_as_percent_of_the_mean_size": 7.6, "mean_absolute_difference_in_changes_between_members_as_percent_of_their_mean_size": 7.4}, "r²SCAN-D4 against ωB97M-V": {"on_each_member's_sign": {"agree": 12, "disagree": 0}, "on_each_pair's_order": {"agree": 56, "disagree": 0, "too_close_to_tell": 10}, "mean_difference": -12.3, "mean_absolute_difference_as_percent_of_the_mean_size": 41.5, "mean_absolute_difference_in_changes_between_members_as_percent_of_their_mean_size": 7.6}, "ωB97M(2) against ωB97M-V": {"on_each_member's_sign": {"agree": 12, "disagree": 0}, "on_each_pair's_order": {"agree": 57, "disagree": 0, "too_close_to_tell": 9}, "mean_difference": 2.4, "mean_absolute_difference_as_percent_of_the_mean_size": 10.6, "mean_absolute_difference_in_changes_between_members_as_percent_of_their_mean_size": 15.7}, "CCSD(T) against ωB97M-V": {"on_each_member's_sign": {"agree": 8, "disagree": 0}, "on_each_pair's_order": {"agree": 24, "disagree": 0, "too_close_to_tell": 4}, "mean_difference": 4.86, "mean_absolute_difference_as_percent_of_the_mean_size": 17.5, "mean_absolute_difference_in_changes_between_members_as_percent_of_their_mean_size": 12.1}}}]}